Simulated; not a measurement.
{"formula": "Mg2Ir5GaB2", "space_group": "P4/mbm", "property": "electric field gradients and quadrupole couplings", "method": {"name": "r²SCAN", "program": "our DFT code", "known_error": "In our tests on 74 crystals, 83 quadrupole couplings of various elements lay typically 10% from the measured ones, and within 25% four times in five, though small ones can be far off."}, "notes": ["The gradients are for atoms at rest. Vzz is the tensor's principal value of largest size. A coupling is the size of eQVzz/h, for the isotope's tabulated quadrupole moment Q (Stone, IAEA, INDC(NDS)-0833, 2021). A site's number counts its element's sites in the structure's order. The gradients are calculated with harder PAW data than usual, which can change the gradients at elements other than Ir by about a tenth.", "Spin–orbit coupling is left out, which can move the gradients at and beside Ir. In our tests it moved some heavy elements' by next to nothing, and Bi's in Bi₂Se₃ by over half."], "caution": "Some of these results are doubtful; see the notes after them.", "values": {"sites": {"Mg": {"Vzz_1e21_V_per_m2": 0.5, "asymmetry": 0.93, "isotope": "25Mg", "quadrupole_coupling_size_MHz": 2.42, "highest_NQR_line_MHz": 0.648}, "Ga": {"Vzz_1e21_V_per_m2": 4.62, "asymmetry": 0.0, "isotope": "69Ga", "quadrupole_coupling_size_MHz": 19.1, "highest_NQR_line_MHz": 9.56}, "B": {"Vzz_1e21_V_per_m2": 0.3, "asymmetry": 0.18, "isotope": "11B", "quadrupole_coupling_size_MHz": 0.294, "highest_NQR_line_MHz": 0.148}}}, "structure": {"cell": {"a": 9.399, "c": 2.926}, "sites": [["Mg", "4g", 0.1762, 0.6762, 0], ["Ir", "2c", 0, 0.5, 0.5], ["Ir", "8j", 0.0717, 0.2147, 0.5], ["Ga", "2a", 0, 0, 0], ["B", "4g", 0.3742, 0.8742, 0]], "relaxed_in": "r²SCAN", "starting_structure": "a calculated one from the Materials Project"}, "ground_state": {"method": "r²SCAN", "program": "our DFT code", "energy_above_hull_meV_per_atom": 0, "magnetic_order": "none"}, "notes_on_the_results": {"notes": ["At Ir1, a coarser mesh of k-points changes the gradient by 7%.", "At Ir2, a coarser mesh of k-points changes the gradient by 18%.", "By Löwdin's projections, Ir1's d orbitals hold 8.06 electrons, and dxy + dx²−y² − (dxz + dyz)/2 − dz² is −0.44, with z along the axis of Vzz; Ir2's d orbitals hold 8.14 electrons, and dxy + dx²−y² − (dxz + dyz)/2 − dz² is −0.31, with z along the axis of Vzz. These counts move charge from anions to cations, so they compare only between sites with like neighbours, and to about 0.03 electron. A positive imbalance makes Vzz more positive, but uneven p orbitals, which aren't counted, often outweigh it.", "The gradient at Ir1 and Ir2 is less sure than the known error says. In our repeats of gradients over 0.3 × 10²¹ V/m² that passed our other checks, our DFT code's and VASP's sizes differed by over a quarter at 17 of 48 sites of Ni and 12 of 44 of Ir, against 4% of all others.", "At Mg, Ga and B, a coarser mesh of k-points may change the gradient by up to a quarter, or by 0.04 × 10²¹ V/m² where it is small.", "Where the asymmetry is near 1, Vzz's sign and axis say little."]}, "run_times": {"this_property": ["Our DFT code, r²SCAN single point with electric field gradients, 2 runs (20 atoms, 800 eV cutoff): 46 s (352 k-points) and 60 s (700 k-points) on 16 vCPUs (AMD EPYC).", "Our DFT code, r²SCAN single point (20 atoms, 352 k-points): 18 s on 16 vCPUs (AMD EPYC).", "Together these used 33 vCPU-minutes."]}}